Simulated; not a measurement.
{"film": "RhSi", "face": "MnP-type RhSi(011)", "precursor": "Rh(Me-amd)(CO)2", "co_reactants": ["SiCl4", "H2"], "abbreviations": {"HMe-amd": "N,N'-dimethylacetamidine, C4H10N2", "Me-amd": "N,N'-dimethylacetamidinate, C4H9N2"}, "about": "A calculated cycle of thermal atomic layer deposition (ALD), in growth on one face of the film itself, so it says nothing of nucleation on another material. Its values are calculated, and use a measurement only where they say so. The precursor and the process may never have been tried, and volatility wasn't calculated. * marks an adsorbed species, (g) a gas and (s) a solid. Formulas show which atoms are joined, and no multiple bonds.", "caveat": "In rev-vdW-DF2's tests of this slab with Cl, CO and an adatom, a finer k-mesh than the energies' moved an energy of adsorption by up to 0.02 eV (1.2%), and more held layers by 0.05 eV (3.8%), where the percentages are of those energies' mean size. The film is taken to be this form of the crystal, though it may grow in another, or be amorphous.", "series": ["Thermal ALD on MnP-type RhSi(011) with SiCl4 and then H2, in which the metal's precursor changes", "Thermal ALD on MnP-type RhSi(011) from Rh(Me-amd)(CO)2, in which the co-reactant changes", "Thermal ALD from Rh(Me-amd)(CO)2 and SiCl4 and then H2, in which the film or its face changes"], "conditions": "Rh(Me-amd)(CO)2 at 10 Pa for 2 s, then SiCl4 at 100 Pa for 10 s, then H2 at 100 Pa for 10 s, each followed by 5 s in vacuum.", "method": {"slab": "The slab was cut from the crystal at rev-vdW-DF2's lattice (a = 5.570, b = 3.107, c = 6.393 Å), and is 7.0 Å thick, with its lowest 50% of atoms held and Si outermost. In rev-vdW-DF2 it had the lowest surface energy of 38 endings of 9 low-index faces that aren't polar, each in its smallest cell, at chemical potentials midway between those of the film's equilibria with its two neighbouring solids.", "dft": "Plane-wave PAW DFT in our DFT code. Each adsorbed fragment and each step was calculated alone on a slab about 11 to 14 Å wide. Learned potentials proposed poses and paths, and rev-vdW-DF2 gave the structures and the adsorbates' harmonic vibrations. r²SCAN+rVV10, optB88-vdW and RPBE are single points on those. optB88-vdW is close kin to rev-vdW-DF2, so their agreement shows little. RPBE has no dispersion, and can leave a molecule unbound on those structures, which acts as a false barrier to its landing, so its kinetics means little for bulky precursors.", "network": "The steps were listed by rule: the loss of each ligand, the scissions of small fragments, chosen transfers of H and of ligands, and the ways to volatile products. A step outside that list may be faster. A metal complex or silane that any of our cycles doses is taken only in the pose in which it lands, even where a step makes it on the face. Some have a form that is lower by 0.2 to about 2 eV, so such a step can be far too slow. A larger ligand breaks down only by the one or two routes that a rough search with the learned potential PET-MAD found easiest, and takes H in one order. That choice matters: for one Ru precursor, adding other cycles' carbon fragments cut the growth 7 to 600 times, and the precursor's own deposition thousands of times.", "rates": "Harmonic transition-state theory, on the adsorbates' own modes less a saddle's lowest, with those under 50 cm⁻¹ raised to that, and ideal gases with their full entropy. There's no tunnelling, and equivalent paths count once. Diffusion and a molecule's landing in its adsorbed state are assumed to have no barrier. An atom joins or leaves a solid, with no barrier, as a bare adatom. On a flat face a lone one usually lies well above the solid, so the last ligand may leave more easily at a real step or island. A metal atom can also do so with one of the face's O, as at a kink, and in a further run with one halogen. Either can give etching, which may or may not be real. Where DFT's layers of a compound film's own elements, or of Al or Zn, gather into islands, atoms also pass straight between those and the solids, which can speed etching as well as growth, though a step's values are a lone adatom's. Other atoms first have to leave theirs.", "simulation": "Our own mean-field rate equations, with 15 sites a nm² and nothing fitted to measurements, ran from the clean face for up to 100 cycles. Residues can go on building up for thousands, so even a growth that isn't marked as still changing may later fall, or stop. By-products never return, one with a metal, Si or B but no C or H leaves no faster than its vapour pressure in that functional allows (where it isn't also a reactant, and the calculated solids and 100 Pa of O2 can make it up; RPBE's is often many powers of ten above the others', and can give false etching), and the face keeps its structure. In a cycle, residues stay on top and block the face, and a solid that their chemical potentials favour is only noted. The precursor was also run by itself, on the steps that all its cycles on this face share, and once more with its metal's carbides, nitrides, oxides and phosphides free to grow and one atomic layer of the film within reach. Any carbon of its own can also become graphite, with no barrier, in a third such run, and in no other. In those three its own O, and its N except on a nitride, are crowded as its other fragments are. No other solid has a surface of its own, so the model can miss the growth of an oxide that ends a real window. The cycles ended sooner only where they repeated exactly, or were very slow to integrate. Any others are marked as still changing if their deposit varied by over 5% plus 0.005 atoms a nm² in the last 30, unless they swing. A swing's mean can depend on the time steps. The metal and each calculated compound of the film's two elements can grow, with no barrier to nucleation or to mixing, though a bare metal atom reaches a compound only through its pure solid, and one atomic layer of the earlier film can react in each cycle, or in the whole of a reactant's run by itself. Many windows rest on that depth. Si or B that nothing takes up stays adsorbed, so its dose limits itself by assumption. Bare foreign adatoms that are under 1e-20 a site name no solid, unless the face also holds islands of them, or bare carbon chains. A gas whose solids weren't calculated is assumed to have another halide's vapour pressure: RhCl3 takes RhI3's. In rev-vdW-DF2 at 300 °C, 37 pairs of one metal's like chlorides, bromides and iodides, of which at least one was under 100 Pa, differed by a mean 0.8 powers of ten (6% of the free energy of vaporisation), and Mo's and Rh's fluorides by up to 4.", "crowding": "A fragment's binding weakens as in DFT's layers of it, or of one with the same two or more atoms other than H, and steeply beyond the densest, which a small cell can make too sharp for a large ligand. Any other, and NH3, is raised by the layer's spreading pressure times its van der Waals footprint, and if it's volatile by at most its binding. Any attraction in DFT's layers is left out, unless single atoms gather into islands. A gas with a calculated vapour pressure counts as volatile above 1e-4 Pa, a sharp switch that can itself start or stop the growth. Only this cycle's own layers lend their curves, so another cycle on this face may crowd the same fragment differently. A molecule that may lie on top of the layer takes almost no room, so one that evaporates slowly can pile up past a layer. A metal complex's saddle is raised as its reactants are, and any other by the mean of its two sides. There are no hydrogen bonds between unlike species, so NH3 and H2O are hindered too much. In 5678 of our rev-vdW-DF2 calculations of a fragment or a saddle in a layer of another, made after this rule was chosen, the mean rise was 0.52 eV, and 0.80 eV by this rule, whose mean error was 0.50 eV (77% of the rises' mean size). 40% of those layers were of O, CO, Cl or F, and 75% on pure metals. A full layer can jam, since a step's products need their whole size in it, which can give a false lack of growth. Growth can be very sensitive to those sizes: making one residue 7% smaller cut one cycle's a hundredfold, and giving fragments that differ only in H their own sizes, in place of one, moved some onsets by over 200 K, in several functionals alike. The model also assumes that H crowds only H, that bare metal atoms crowd only each other, that a co-reactant's own O, N, halogen, Si, B, Al or Zn species crowd only each other (but for O beside a halide or oxide precursor), and that all the rest crowd each other. In DFT's layers those groups do crowd each other. The assumption stands in for a real layer's defects and for reactions on top of it, so the groups' amounts can add up to more than a real face holds. One further run has a single group. Where a layer was calculated in two cells, and its lone fragment binds more strongly in the wider one than in the narrower, that gain is left out, as is any smaller repulsion."}, "checks_against_measurements": ["This model missed our pass mark against published processes (70% of each outcome right, and temperatures within 50 K, better than guessing their median and 75% in order). So did an earlier version, whose cases guided its changes. It ran at its own doses, on flat faces, and is fitted to no case, but wasn't built blind to any. Growth counted, self-limited or not, at any temperature that the paper tried, unless one foreign solid stayed favoured. The figures are rev-vdW-DF2's. Its new cases are too few for a pass. Of 6 processes that grew the metal, it grew it in 3, but all of those are just old cases with one more dose. In 6 that grew an oxide or a nitride, it grew no metal, but nothing else either. For 7 precursors, its temperatures of decomposition were a mean 219 K from the published ones (42% of the absolute temperature; +162 K with its sign), or 120 K (23%; +40 K) if their carbon can become graphite, against 85 K for guessing their median. Many of the published ones are only upper bounds, and one is disputed. On the old cases, which are no test of the changes, it grew the metal in 19 of the 24 that did (RPBE in 4, and rev-vdW-DF2 in 2 if every adsorbate crowds every other), and wrongly in 3 of the 11 that didn't. It was off by 78 K (16%; +58 K) in 18 lowest reported temperatures of growth, against 47 K for guessing, and by 267 K (50%; +255 K) in 8 of decomposition, or 126 K (24%; +37 K) with graphite, against 86 K. Temperatures outside 50 to 650 °C count as those ends, and without graphite 9 of the 15 precursors didn't decompose below 650 °C. Most of the processes that grew the metal burn the ligands of Ru, Rh or Ir, and none confirms the model's growth from a chloride, or of a silicide or an aluminide.", "Against the tabulated enthalpies of 26 whole reactions of 12 precursors (halides, carbonyls and RuO₄), for each molecule of precursor, the mean absolute error was 1.57 eV (47% of the mean size) in rev-vdW-DF2, 1.59 (47%) in r²SCAN+rVV10, 1.94 (57%) in optB88-vdW and 1.76 (52%) in RPBE. Every one was too far uphill in every method, so the methods' spread doesn't show this error. VASP repeated three of them in all but RPBE, and was a further 0.05 to 0.36 eV uphill (2% to 13% of the error). In rev-vdW-DF2, 93 differences between them of over 0.3 eV (5.1 on average) were 15% off, and 95% had the right sign. So rev-vdW-DF2 missed our pass mark (0.5 eV and 15%). For 3 that burn two precursors' ligands, the mean absolute error was 5.53 eV (8.9% of the mean size) in rev-vdW-DF2, 4.46 (7.1%) in r²SCAN+rVV10, 5.67 (9.1%) in optB88-vdW and 4.88 (7.8%) in RPBE. So rev-vdW-DF2 missed our pass mark (the same).", "Against 15 barriers of small molecules on Ru, Rh, Ir and NiAl, derived from measurements (three are those of functionals that match molecular beams, one of them RPBE), the mean absolute error was 0.41 eV (46% of the mean size) in rev-vdW-DF2, 0.50 (55%) in r²SCAN+rVV10, 0.35 (39%) in optB88-vdW and 0.16 (18%) in RPBE. On average rev-vdW-DF2 put the 7 from the gas 0.56 eV (77%) too low, the 5 splittings on the surface 0.29 eV (31%) too low and the 3 recombinations 0.28 eV (22%) too high. In rev-vdW-DF2, 29 differences between them of over 0.2 eV (0.87 on average) were 58% off, and 86% had the right sign. So rev-vdW-DF2 missed our pass mark (0.2 eV and 25%, with differences under 50% off and 85% right in sign). RPBE met it. Trends between faces are barely tested. No measured case had a halogen, a precursor or a large ligand, or was on Mo or a silicide.", "Against 9 binding energies of H, O and small molecules on Ru, Rh and Ir, derived from measurements, the mean absolute error was 0.33 eV (29% of the mean size) in rev-vdW-DF2, 0.49 (43%) in r²SCAN+rVV10, 0.33 (29%) in optB88-vdW and 0.29 (25%) in RPBE. In rev-vdW-DF2, all of them were too strong. RPBE's error is mostly that of NH₃ and two alkanes, which it binds too weakly or not at all. In rev-vdW-DF2, 7 differences between them of over 0.2 eV (0.61 on average) were 25% off, and 100% had the right sign. So rev-vdW-DF2 missed our pass mark (0.2 eV and 25%, with differences under 50% off and 85% right in sign). Trends between faces are barely tested. No measured case had a halogen, a precursor or a large ligand, or was on Mo or a compound."], "this_network": {"fragments": 99, "steps": {"with a saddle": 150, "with no saddle on their lowest proposed path": 5, "with an estimated top": 3, "dropped, since a fragment of theirs falls apart by itself": 1}, "layers": 23}, "how_steps_are_given": "Each functional's list is the reaction energy and the barrier (electronic, in eV), and log10 of the rate constant per second at 200, 300 and 400 °C. All are for the bare face, and count from reactants that lie apart, so crowding changes them. A rate is the constant times each reactant's coverage, and a landing's is for one site at its dose's pressure. The bonds and the prefactor are rev-vdW-DF2's, and the prefactor goes with the electronic barrier at 300 °C. The lists of fastest steps rank only scissions, chosen transfers and desorption, and not additions or most other reverse steps, which may be faster.", "cycle": {"simulation": "rev-vdW-DF2's at 175 °C", "outcome": "unlimited growth, off the film's composition, with solid C favoured", "its last cycle's balance for each Rh atom, to two figures, without traces but with side reactions, which an endless supply of gas can make huge": "Rh(Me-amd)(CO)2(g) → Rh(s) + 0.054 HMe-amd(g) + 0.62 CH3CHNCH3(g) + 0.27 CH3NCCH2(g) + 0.048 C2H4(g) + 0.96 HCN(g) + 2 CO(g) + 0.68 H2(g)", "route": "One closed route along that cycle's net flows, for one unit of Rh. Others run beside it, so its net reaction needn't be the balance. On balance this route takes up no SiCl4 and H2.", "net": {"reaction": "Rh(Me-amd)(CO)2(g) → Rh(s) + CH3NCCH2(g) + HCN(g) + 2 CO(g) + 3/2 H2(g)", "electronic energy, and free energy at 200, 300 and 400 °C with each gas at 1 bar, in eV": {"rev-vdW-DF2": [4.66, 1.04, 0.4, -0.23], "r²SCAN+rVV10": [5.04, 1.42, 0.78, 0.15], "optB88-vdW": [4.54, 0.91, 0.28, -0.36], "RPBE": [4.19, 0.57, -0.06, -0.7]}, "agreement": "The functionals disagree on the sign at 300 °C, where they differ by up to 0.84 eV, or 221% of its mean size.", "by_other_methods": {"about": "Enthalpy at 298 K, partly from measurement. The gases and the solid's free atoms are in each method, in Gaussians, with rev-vdW-DF2's vibrations. The atoms condense by their elements' measured enthalpies of sublimation (CRC Handbook, 2000), and a compound forms from its elements in rev-vdW-DF2. It has no spin–orbit coupling, whose lowering of a heavy atom would put deposition further downhill. No rate or simulation uses it. Against the tabulated enthalpies of 12 reductions of gaseous halides and oxides by H₂, the mean absolute error was 0.46 eV (20% of the mean size) in ωB97M-V, 0.55 (23%) in ωB97M(2) and 0.35 (15%) in CCSD(T). So ωB97M-V missed our pass mark (0.5 eV and 15%). On the 26 reactions by which the slabs' methods were checked, the mean absolute error was 0.72 eV (21% of the mean size) in ωB97M-V, 0.85 (25%) in ωB97M(2) and 0.32 (9.4%) in CCSD(T). On the 3 that burn ligands, the mean absolute error was 1.68 eV (2.7% of the mean size) in ωB97M-V, 1.68 (2.7%) in ωB97M(2) and 0.32 (2.1%) in CCSD(T) (on the 1 that gave a value). No scored case had Rh or Ir.", "enthalpy_at_25_°C_eV": {"CCSD(T)": 3.34, "ωB97M-V": 2.99, "ωB97M(2)": 3.61}}}, "doses": [{"dose": "Rh(Me-amd)(CO)2", "sum": "Rh(Me-amd)(CO)2(g) → Rh(s) + CH3NCCH2(g) + HCN(g) + 2 CO(g) + 3/2 H2(g)", "steps": [{"step": "Rh(Me-amd)(CO)2(g) → Rh(Me-amd)(CO)2*", "rev-vdW-DF2": [-3.62, 0.0, 3.7, 3.7, 3.6], "r²SCAN+rVV10": [-4.01, 0.0, 3.7, 3.7, 3.6], "optB88-vdW": [-3.61, 0.0, 3.7, 3.7, 3.6], "RPBE": [-1.62, 0.0, 3.7, 3.7, 3.6]}, {"step": "Rh(Me-amd)(CO)2* → Rh(Me-amd)(CO)* + CO*", "rev-vdW-DF2": [-0.14, 0.77, 4.9, 6.3, 7.3], "r²SCAN+rVV10": [-0.09, 0.89, 3.6, 5.2, 6.4], "optB88-vdW": [-0.16, 0.71, 5.6, 6.9, 7.8], "RPBE": [-0.1, 0.78, 4.8, 6.2, 7.2], "bonds_at_the_saddle": "Rh–C 2.36 Å", "log10_prefactor": 13.1}, {"step": "Rh(Me-amd)(CO)* → Rh(CO)* + Me-amd*", "rev-vdW-DF2": [0.02, 0.4, 8.2, 8.9, 9.5], "r²SCAN+rVV10": [0.03, 0.42, 8.0, 8.8, 9.3], "optB88-vdW": [-0.02, 0.42, 8.0, 8.7, 9.3], "RPBE": [-0.26, 0.39, 8.3, 9.0, 9.5], "bonds_at_the_saddle": "Rh–N 3.05 Å", "log10_prefactor": 12.4}, {"step": "Me-amd* → CH3CNCH3* + CH3N*", "rev-vdW-DF2": [0.93, 1.07, 2.3, 4.2, 5.5], "r²SCAN+rVV10": [0.99, 1.1, 2.0, 3.9, 5.3], "optB88-vdW": [0.97, 1.13, 1.6, 3.6, 5.0], "RPBE": [1.15, 1.43, -1.6, 1.0, 2.8], "bonds_at_the_saddle": "N–C 2.10 Å", "log10_prefactor": 13.6}, {"step": "CH3CNCH3* → CH3NCCH2* + H*", "rev-vdW-DF2": [0.39, 1.22, 0.9, 2.9, 4.3], "r²SCAN+rVV10": [0.31, 1.3, 0.1, 2.2, 3.7], "optB88-vdW": [0.41, 1.23, 0.7, 2.8, 4.2], "RPBE": [0.41, 1.29, 0.1, 2.2, 3.8], "bonds_at_the_saddle": "C–H 1.62 Å", "log10_prefactor": 13.6}, {"step": "CH3NCCH2* → CH3NCCH2(g)", "rev-vdW-DF2": [2.26, 2.26, -4.3, -0.3, 2.5], "r²SCAN+rVV10": [2.54, 2.54, -7.4, -2.8, 0.4], "optB88-vdW": [2.18, 2.18, -3.5, 0.4, 3.1], "RPBE": [1.24, 1.24, 6.5, 8.6, 10.1], "log10_prefactor": 19.6}, {"step": "Rh(CO)* → Rh* + CO*", "rev-vdW-DF2": [0.85, 1.24, -0.5, 1.8, 3.4], "r²SCAN+rVV10": [0.98, 1.32, -1.3, 1.1, 2.9], "optB88-vdW": [0.84, 1.16, 0.4, 2.5, 4.0], "RPBE": [0.93, 1.08, 1.3, 3.3, 4.7], "bonds_at_the_saddle": "Rh–C 2.69 Å", "log10_prefactor": 12.7}, {"step": "CH3N* → CH2N* + H*", "rev-vdW-DF2": [-0.09, 0.41, 9.3, 9.9, 10.3], "r²SCAN+rVV10": [-0.16, 0.39, 9.5, 10.0, 10.4], "optB88-vdW": [-0.18, 0.43, 9.0, 9.6, 10.1], "RPBE": [-0.26, 0.47, 8.7, 9.3, 9.8], "bonds_at_the_saddle": "C–H 1.54 Å", "log10_prefactor": 13.5}, {"step": "CH2N* → HCN* + H*", "rev-vdW-DF2": [0.3, 0.89, 4.0, 5.4, 6.4], "r²SCAN+rVV10": [0.27, 0.92, 3.7, 5.1, 6.1], "optB88-vdW": [0.35, 1.03, 2.6, 4.2, 5.4], "RPBE": [0.48, 1.13, 1.4, 3.3, 4.6], "bonds_at_the_saddle": "C–H 1.46 Å", "log10_prefactor": 13.2}, {"step": "HCN* → HCN(g)", "rev-vdW-DF2": [1.05, 1.05, 6.1, 8.0, 9.2], "r²SCAN+rVV10": [1.18, 1.18, 4.8, 6.9, 8.3], "optB88-vdW": [1.0, 1.0, 6.7, 8.4, 9.6], "RPBE": [0.48, 0.48, 12.3, 13.0, 13.1], "log10_prefactor": 17.2}, {"step": "CO* → CO(g)", "times": "2", "rev-vdW-DF2": [1.28, 1.28, 3.1, 5.3, 6.8], "r²SCAN+rVV10": [1.32, 1.32, 2.7, 5.0, 6.5], "optB88-vdW": [1.23, 1.23, 3.6, 5.7, 7.2], "RPBE": [0.81, 0.81, 8.1, 9.4, 10.4], "log10_prefactor": 16.6}, {"step": "2 H* → H2*", "times": "3/2", "note": "Its top is the highest of several saddles.", "rev-vdW-DF2": [0.52, 0.73, 6.4, 7.7, 8.5], "r²SCAN+rVV10": [0.69, 0.84, 5.3, 6.7, 7.7], "optB88-vdW": [0.55, 0.88, 4.9, 6.4, 7.5], "RPBE": [0.46, 0.84, 5.3, 6.7, 7.7], "bonds_at_the_saddle": "H–H 1.30 Å", "log10_prefactor": 14.1}, {"step": "H2* → H2(g)", "times": "3/2", "rev-vdW-DF2": [0.05, 0.05, 11.7, 11.7, 11.6], "r²SCAN+rVV10": [0.05, 0.05, 11.7, 11.7, 11.6], "optB88-vdW": [0.07, 0.07, 11.6, 11.5, 11.5], "RPBE": [-0.01, 0.0, 12.4, 12.3, 12.1], "log10_prefactor": 12.2}, {"step": "Rh* → Rh(s)", "reaction_energy_eV": {"rev-vdW-DF2": -0.7, "r²SCAN+rVV10": -0.77, "optB88-vdW": -0.65, "RPBE": -0.54}}]}]}, "competing_reactions": {"fastest_steps_of_each_reactant_and_ligand": {"Rh(Me-amd)(CO)2*": [{"step": "Rh(Me-amd)(CO)2* → Rh(CO)2* + Me-amd*", "note": "Its lowest proposed path had no saddle. Any further barrier is the height of a pose on that path over the lowest one.", "rev-vdW-DF2": [-0.69, 0.0, 12.6, 12.6, 12.6], "r²SCAN+rVV10": [-0.72, 0.0, 12.7, 12.7, 12.6], "optB88-vdW": [-0.73, 0.0, 12.6, 12.5, 12.5], "RPBE": [-0.99, 0.1, 11.4, 11.5, 11.7], "log10_prefactor": 12.6}, {"step": "Rh(Me-amd)(CO)2* + H* → Rh(CO)2* + HMe-amd*", "rev-vdW-DF2": [-0.55, 0.51, 7.7, 8.5, 9.2], "r²SCAN+rVV10": [-0.52, 0.54, 7.4, 8.3, 9.0], "optB88-vdW": [-0.51, 0.62, 6.6, 7.6, 8.4], "RPBE": [-0.9, 0.53, 7.5, 8.4, 9.1], "bonds_at_the_saddle": "Rh–N 2.33 Å, N–H 1.64 Å", "log10_prefactor": 13.1}, {"step": "Rh(Me-amd)(CO)2* → Rh(Me-amd)(CO)* + CO*", "values": "as above"}, {"step": "Rh(Me-amd)(CO)2* → Rh(Me-amd)(CO)2(g)", "rev-vdW-DF2": [3.62, 3.62, -17.7, -11.2, -6.6], "r²SCAN+rVV10": [4.01, 4.01, -21.9, -14.6, -9.5], "optB88-vdW": [3.61, 3.61, -17.7, -11.1, -6.6], "RPBE": [1.62, 1.62, 3.5, 6.3, 8.3], "log10_prefactor": 20.6}], "SiCl4*": [{"step": "SiCl4* → SiCl4(g)", "rev-vdW-DF2": [0.43, 0.43, 11.7, 12.3, 12.6], "r²SCAN+rVV10": [0.51, 0.51, 10.9, 11.6, 12.1], "optB88-vdW": [0.56, 0.56, 10.4, 11.2, 11.7], "RPBE": [-0.28, 0.0, 13.0, 13.1, 13.1], "log10_prefactor": 16.1}, {"step": "SiCl4* → SiCl3* + Cl*", "rev-vdW-DF2": [-1.37, 0.88, 3.3, 4.9, 6.0], "r²SCAN+rVV10": [-1.42, 1.02, 1.8, 3.7, 5.0], "optB88-vdW": [-1.32, 0.88, 3.3, 4.9, 6.0], "RPBE": [-0.91, 1.16, 0.3, 2.5, 4.0], "bonds_at_the_saddle": "Cl–Si 2.15 Å", "log10_prefactor": 12.6}], "H2*": [{"step": "H2* → H2(g)", "values": "as above"}, {"step": "H2* → 2 H*", "note": "Its top is the highest of several saddles.", "rev-vdW-DF2": [-0.52, 0.21, 8.6, 8.8, 9.0], "r²SCAN+rVV10": [-0.69, 0.15, 9.3, 9.4, 9.5], "optB88-vdW": [-0.55, 0.32, 7.4, 7.8, 8.1], "RPBE": [-0.46, 0.39, 6.7, 7.3, 7.7], "bonds_at_the_saddle": "H–H 1.30 Å", "log10_prefactor": 10.7}], "Me-amd*": [{"step": "Me-amd* → CH3CNCH3* + CH3N*", "values": "as above"}, {"step": "Me-amd* → CH3NC(CH2)NCH3* + H*", "rev-vdW-DF2": [0.67, 1.18, 1.9, 3.8, 5.1], "r²SCAN+rVV10": [0.67, 1.25, 1.2, 3.2, 4.6], "optB88-vdW": [0.67, 1.23, 1.4, 3.4, 4.7], "RPBE": [1.05, 1.53, -1.8, 0.7, 2.5], "bonds_at_the_saddle": "C–H 1.58 Å", "log10_prefactor": 14.1}], "CO*": [{"step": "CO* → CO(g)", "values": "as above"}, {"step": "CO* → C* + O*", "rev-vdW-DF2": [1.58, 2.48, -13.8, -9.2, -6.0], "r²SCAN+rVV10": [1.52, 2.57, -14.7, -10.0, -6.7], "optB88-vdW": [1.5, 2.41, -13.0, -8.6, -5.5], "RPBE": [1.65, 2.48, -13.8, -9.2, -6.0], "bonds_at_the_saddle": "C–O 2.26 Å", "log10_prefactor": 12.6}]}, "the_precursor_alone": {"about": "One dose and purge of the precursor on the clean face at 400 °C, in rev-vdW-DF2's simulation.", "gases_given_off_less_taken_up_per_nm2": {"CO(g)": 29000, "Rh(Me-amd)(CO)2(g)": -14000, "H2(g)": 11000, "HCN(g)": 9700, "CH3NCCH2(g)": 8100, "HMe-amd(g)": 4400, "CH3CHNCH3(g)": 2000}, "left_on_each_nm2": {"CN*": 0.12, "C2*": 0.11, "Rh*": 0.094}, "one_of_its_routes": "Rh(Me-amd)(CO)2(g) → Rh(s) + 3/4 HMe-amd(g) + 1/4 CH3NCCH2(g) + 1/4 HCN(g) + 2 CO(g)", "steps": [{"step": "Rh(Me-amd)(CO)2(g) → Rh(Me-amd)(CO)2*", "values": "as above"}, {"step": "Rh(Me-amd)(CO)2* → Rh(CO)2* + Me-amd*", "values": "as above"}, {"step": "Rh(CO)2* → Rh(CO)* + CO*", "rev-vdW-DF2": [0.56, 0.96, 2.6, 4.3, 5.6], "r²SCAN+rVV10": [0.66, 1.05, 1.6, 3.5, 4.9], "optB88-vdW": [0.55, 0.87, 3.5, 5.1, 6.2], "RPBE": [0.63, 0.72, 5.1, 6.4, 7.3], "bonds_at_the_saddle": "Rh–C 2.52 Å", "log10_prefactor": 12.8}, {"step": "Rh(CO)* + Me-amd* → Rh(Me-amd)(CO)*", "rev-vdW-DF2": [-0.02, 0.38, 8.7, 9.4, 9.9], "r²SCAN+rVV10": [-0.03, 0.39, 8.7, 9.4, 9.9], "optB88-vdW": [0.02, 0.45, 8.0, 8.8, 9.4], "RPBE": [0.26, 0.66, 5.8, 7.0, 7.8], "bonds_at_the_saddle": "Rh–N 3.05 Å", "log10_prefactor": 12.8}, {"step": "Rh(Me-amd)(CO)* → Rh(Me-amd)* + CO*", "rev-vdW-DF2": [0.56, 1.22, -0.3, 2.0, 3.6], "r²SCAN+rVV10": [0.67, 1.35, -1.7, 0.8, 2.6], "optB88-vdW": [0.54, 1.19, 0.1, 2.3, 3.8], "RPBE": [0.53, 1.18, 0.2, 2.3, 3.9], "bonds_at_the_saddle": "Rh–C 3.76 Å", "log10_prefactor": 12.7}, {"step": "Rh(Me-amd)* → Rh* + Me-amd*", "rev-vdW-DF2": [0.3, 0.69, 5.0, 6.3, 7.2], "r²SCAN+rVV10": [0.35, 0.75, 4.4, 5.8, 6.7], "optB88-vdW": [0.27, 0.71, 4.7, 6.1, 7.0], "RPBE": [0.14, 0.81, 3.7, 5.2, 6.3], "bonds_at_the_saddle": "Rh–N 3.16 Å", "log10_prefactor": 12.3}, {"step": "Me-amd* → CH3NC(CH2)NCH3* + H*", "times": "1/4", "values": "as above"}, {"step": "CH3NC(CH2)NCH3* → CH3NC(CH2)NCH2* + H*", "times": "1/4", "rev-vdW-DF2": [0.46, 0.97, 3.6, 5.1, 6.2], "r²SCAN+rVV10": [0.41, 1.02, 3.0, 4.7, 5.8], "optB88-vdW": [0.52, 1.08, 2.5, 4.2, 5.4], "RPBE": [0.7, 1.16, 1.5, 3.4, 4.8], "bonds_at_the_saddle": "C–H 1.74 Å", "log10_prefactor": 13.7}, {"step": "CH3NC(CH2)NCH2* → CH3NCCH2* + CH2N*", "times": "1/4", "rev-vdW-DF2": [0.1, 0.84, 6.0, 7.5, 8.6], "r²SCAN+rVV10": [0.05, 0.96, 4.7, 6.4, 7.6], "optB88-vdW": [0.01, 0.79, 6.6, 8.0, 8.9], "RPBE": [-0.46, 0.62, 8.4, 9.5, 10.2], "bonds_at_the_saddle": "N–C 1.94 Å", "log10_prefactor": 14.9}, {"step": "CH3NCCH2* → CH3NCCH2(g)", "times": "1/4", "values": "as above"}, {"step": "CH2N* → HCN* + H*", "times": "1/4", "values": "as above"}, {"step": "Me-amd* + H* → HMe-amd*", "times": "3/4", "rev-vdW-DF2": [0.14, 0.85, 4.9, 6.4, 7.4], "r²SCAN+rVV10": [0.19, 0.96, 3.8, 5.4, 6.6], "optB88-vdW": [0.22, 0.97, 3.6, 5.3, 6.5], "RPBE": [0.09, 1.05, 2.8, 4.6, 5.9], "bonds_at_the_saddle": "N–H 1.44 Å", "log10_prefactor": 13.9}, {"step": "HMe-amd* → HMe-amd(g)", "times": "3/4", "rev-vdW-DF2": [2.08, 2.08, -3.6, 0.1, 2.7], "r²SCAN+rVV10": [2.3, 2.3, -5.8, -1.8, 1.1], "optB88-vdW": [2.13, 2.13, -4.1, -0.3, 2.3], "RPBE": [1.05, 1.05, 7.5, 9.2, 10.4], "log10_prefactor": 18.4}, {"step": "HCN* → HCN(g)", "times": "1/4", "values": "as above"}, {"step": "CO* → CO(g)", "times": "2", "values": "as above"}, {"step": "Rh* → Rh(s)", "values": "as above"}]}, "by_thermodynamics": {"about": "Each reactant's most favourable overall reaction by itself or with the film, whatever its rate, among the calculated solids and this network's gases, by rev-vdW-DF2's free energy at 300 °C.", "Rh(Me-amd)(CO)2": {"reaction": "31/4 RhSi(s) + Rh(Me-amd)(CO)2(g) → 7/4 Rh5Si3(s) + 1/2 Si3N4(s) + SiO2(s) + 15/4 C(s) + 9/4 CH4(g)", "electronic energy, and free energy at 200, 300 and 400 °C with each gas at 1 bar, in eV": {"rev-vdW-DF2": [-9.7, -9.87, -9.89, -9.89], "r²SCAN+rVV10": [-10.65, -10.82, -10.84, -10.84], "optB88-vdW": [-10.17, -10.34, -10.36, -10.36], "RPBE": [-7.54, -7.72, -7.73, -7.74]}, "agreement": "The functionals agree on the sign at 300 °C, where they differ by up to 3.11 eV, or 32% of its mean size."}, "SiCl4": "none", "H2": "none"}, "decomposition_in_the_gas": {"method": "Single points in Gaussian bases in our DFT code, on PBE0-D3(BJ) structures, for the single steps that a search with the learned potential OrbMol-v2 found likeliest. Saddles have transition-state theory's rates, and bonds that break without one a ceiling, from rejoining at every collision. The rates are for 10 Pa of the vapour in 100 Pa of N2, and are forward ones alone, so less is lost where the products rejoin. Surfaces, chains and routes of several steps aren't counted, and can be far faster. Against 5 measured rates of silanes' and aluminium alkyls' eliminations at high pressure, the rates were off by a mean factor of 18.1 in ωB97M-V, 19.8 in PBE0-D3(BJ) and 86.0 in r²SCAN-D4. As free-energy barriers, in ωB97M-V, 8 differences between them of over 0.2 eV (0.68 on average) were 29% off, and 100% had the right sign. So ωB97M-V missed our pass mark (tenfold, with differences under 50% off and 85% right in sign). No transition metal's rate was checked, nor the slowing at low pressure. These rates aren't in the simulation.", "Rh(Me-amd)(CO)2": {"fastest_at_400_°C": "Rh(Me-amd)(CO)2 → Rh(Me-amd)(CO) + CO", "log10 of a ceiling on the calculated channels' forward rate per second at 200, 300 and 400 °C": {"ωB97M-V": [-3.4, 0.4, 3.0], "PBE0-D3(BJ)": [-6.4, -2.1, 0.9], "r²SCAN-D4": [-8.4, -3.7, -0.4], "ωB97M(2)": [-6.0, -1.8, 1.2], "CCSD(T)": [-5.2, -1.1, 1.8]}}, "SiCl4": {"fastest_at_400_°C": "SiCl4 → SiCl3 + Cl", "log10 of a ceiling on the calculated channels' forward rate per second at 200, 300 and 400 °C": {"ωB97M-V": [-33.7, -25.2, -19.3], "PBE0-D3(BJ)": [-31.8, -23.6, -18.0], "r²SCAN-D4": [-31.6, -23.5, -17.9], "ωB97M(2)": [-33.3, -24.9, -19.1], "CCSD(T)": [-32.7, -24.4, -18.6]}}, "H2": {"fastest_at_400_°C": "H2 → 2 H", "log10 of a ceiling on the calculated channels' forward rate per second at 200, 300 and 400 °C": {"ωB97M-V": [-39.8, -31.6, -25.8], "PBE0-D3(BJ)": [-38.0, -30.1, -24.5], "r²SCAN-D4": [-39.4, -31.3, -25.6], "ωB97M(2)": [-39.8, -31.6, -25.8], "CCSD(T)": [-40.2, -31.9, -26.1]}}}}, "simulated_growth": {"about": "Simulated every 25 °C. Growth is the metal's atoms a nm² in the last cycle, and counts from 0.15. It's unlimited, as in chemical vapour deposition, if it's over 30 or if a dose of the precursor by itself still deposits over a quarter as much after 200 to 1,900 s of it, on the shared steps, which lack any traps or routes that this cycle's add. That deposit may then still be changing, by tenfold or more. What one reactant deposits otherwise is named at about that share, and etching is a net loss of the metal. Such rates assume an endless supply of gas. Self-limited growth needn't be saturated, since the cycle may clear the residues that stop a reactant by itself. A window is where growth is self-limited, the metal's share of the deposit is within 9 at.% of the film's, the precursor doesn't go on depositing with its residues, and no foreign solid is named. One is named only if it's favoured at the end of every dose (in unlimited growth, of the precursor's), among the elements and the incomplete set of compounds, nearly all binary, that were calculated. The face also has to hold over one atom a nm² of each of its foreign elements, even if only in whole ligands, so a solid may be favoured within a window too. Of several, the one that gains most for each of its atoms is named, though another may be more stable. All four functionals put every checked deposition from a halide, a carbonyl or RuO4 too far uphill, by about half of its enthalpy's mean size, so a lack of growth, or etching, may be false even where they agree.", "doubt": "Any metal from the precursor by itself grows at this compound face's rates, though it would soon cover the face, so such growth may be false. As the precursor lands, a ligand already lets go of much of its hold on the metal, so its binding includes that, and its first barriers aren't those of the whole molecule. Whether a search finds such a form is partly chance, and can make similar precursors' binding differ by over 2 eV. The precursor's carbon has no sink in the model's main runs, so any that stays shuts the face, and limits the growth by assumption. A lack of deposition by the precursor alone, or a window's upper end, is therefore no sign that it's stable. In the other limit, if its carbon can also become graphite with no barrier, which may be too easy, the precursor alone first goes on depositing at 175 °C in rev-vdW-DF2. Only bare C atoms and chains become graphite, so any other fragments can jam the face, and delay that by over 100 K.", "rev-vdW-DF2": {"outcomes": {"50 to 150 °C": "no growth of RhSi", "175 to 650 °C": "unlimited growth, off the film's composition, with solid C favoured"}, "°C": [100, 150, 200, 250, 300, 350, 400], "Rh in a cycle": [0, 0.12, 4.1, 40, 380, 2700, 14000], "Si in a cycle": [0, 0, 0, 0.025, 0.13, 0.38, 0.54], "Rh from the precursor alone, with no sink for its carbon": [0, 0.075, 2.7, 38, 380, 2700, 14000], "Rh from the precursor alone, if its residues can form solids, and its carbon graphite, with no barrier": [0, 0.075, 2.7, 38, 380, 2700, 14000], "C left in broken ligands by its first dose": [12, 12, 6.9, 5.0, 1.2, 0.51, 0.33], "at_150_°C_where_the_cycles_give_no_growth": {"left_on_each_nm2": {"Rh(CO)2*": 3.3, "Cl*": 1.4, "Rh(CO)*": 0.28, "CH3NCCH2*": 0.057}, "most_limiting_step": "Rh(CO)* → Rh* + CO*, in the dose and purge of SiCl4. Its barrier on the bare face is 1.24 eV. Made ten times faster both ways, it raises the growth a few cycles later from 0.12 to 0.35, the most of 18 tried that pile up no residue. Over the last 20 of 200 more cycles the mean growth is 0.35 with that haste, and 0.12 without. It makes a bare adatom, which real growth may not need."}}, "r²SCAN+rVV10": {"outcomes": {"50 to 175 °C": "no growth of RhSi", "200 to 650 °C": "unlimited growth, off the film's composition, with solid C favoured"}, "°C": [100, 150, 200, 250, 300, 350, 400], "Rh in a cycle": [0, 0.014, 0.56, 4.3, 30, 250, 1600], "Si in a cycle": [0, 0, 0, 0, 0.024, 0.11, 0.29], "Rh from the precursor alone, with no sink for its carbon": [0, 0.0055, 0.26, 3.5, 29, 240, 1600], "Rh from the precursor alone, if its residues can form solids, and its carbon graphite, with no barrier": [0, 0.0055, 0.26, 3.5, 29, 240, 1600], "C left in broken ligands by its first dose": [8.5, 11, 12, 12, 9.4, 2.4, 1.4], "at_175_°C_where_the_cycles_give_no_growth": {"left_on_each_nm2": {"Rh(CO)2*": 3.5, "Cl*": 0.87, "Rh(CO)*": 0.18}, "most_limiting_step": "Rh(CO)* → Rh* + CO*, in the dose and purge of SiCl4. Its barrier on the bare face is 1.32 eV. Made ten times faster both ways, it raises the growth a few cycles later from 0.072 to 0.19, the most of 12 tried that pile up no residue. Over the last 20 of 200 more cycles the mean growth is 0.2 with that haste, and 0.072 without. It makes a bare adatom, which real growth may not need."}}, "optB88-vdW": {"outcomes": {"50 to 75 °C": "no growth of RhSi", "100 °C": "no growth of RhSi, with solid Si3N4 favoured", "125 °C": "self-limited growth, off the film's composition, with solid C favoured", "150 to 650 °C": "unlimited growth, off the film's composition, with solid C favoured"}, "°C": [100, 150, 200, 250, 300, 350, 400], "Rh in a cycle": [0.032, 0.81, 6.2, 74, 670, 4400, 23000], "Si in a cycle": [0.0066, 0, 0, 0.018, 0.11, 0.47, 0.76], "Rh from the precursor alone, with no sink for its carbon": [0.0059, 0.47, 5.0, 61, 650, 4400, 23000], "Rh from the precursor alone, if its residues can form solids, and its carbon graphite, with no barrier": [0.0059, 0.47, 5.0, 61, 650, 4400, 23000], "still_changing_in_the_last_cycle": "100 °C", "C left in broken ligands by its first dose": [12, 12, 7.7, 3.3, 2.0, 0.41, 0.34], "at_100_°C_where_the_cycles_give_no_growth": {"left_on_each_nm2": {"SiN(C(CH3)(NCH3))(CH3)*": 2.8, "Rh(Me-amd)(CO)*": 1.6, "Rh(CO)2*": 0.93, "Cl*": 0.06}, "most_limiting_step": "Rh(Me-amd)(CO)* → Rh(Me-amd)* + CO*, in the dose and purge of SiCl4. Its barrier on the bare face is 1.19 eV. Made ten times faster both ways, it raises the growth a few cycles later from 0.034 to 0.29, the most of 2 tried that pile up no residue. Over the last 20 of 200 more cycles the mean growth is 0.25 with that haste, and 0.039 without."}}, "RPBE": {"outcomes": {"50 to 100 °C": "no growth of RhSi", "125 to 175 °C": "self-limited growth, off the film's composition", "200 to 525 °C": "unlimited growth, off the film's composition, with solid C favoured", "550 to 650 °C": "unlimited growth, off the film's composition"}, "°C": [100, 150, 200, 250, 300, 350, 400], "Rh in a cycle": [0.071, 1.8, 2.6, 8.2, 66, 550, 3000], "Si in a cycle": [0, 0, 0, 0, 0, 0, 0], "Rh from the precursor alone, with no sink for its carbon": [0.018, 0.021, 0.79, 8.2, 66, 550, 3000], "Rh from the precursor alone, if its residues can form solids, and its carbon graphite, with no barrier": [0.018, 0.021, 0.79, 8.2, 66, 550, 3000], "C left in broken ligands by its first dose": [2.2, 4.4, 7.9, 0.0069, 0, 0, 0], "at_100_°C_where_the_cycles_give_no_growth": {"left_on_each_nm2": {"Rh(Me-amd)(CO)*": 1.9, "SiN(C(CH3)(NCH3))(CH3)*": 1.8, "Me-amd*": 0.13, "Rh(CO)*": 0.083}, "most_limiting_step": "Rh(Me-amd)(CO)* → Rh(Me-amd)* + CO*, in the dose and purge of SiCl4. Its barrier on the bare face is 1.18 eV. Made ten times faster both ways, it raises the growth a few cycles later from 0.071 to 0.37, the most of 8 tried that pile up no residue. Over the last 20 of 200 more cycles the mean growth is 0.37 with that haste, and 0.071 without."}}, "rev-vdW-DF2, if every adsorbate crowds every other": {"50 to 75 °C": "no growth of RhSi", "100 °C": "no growth of RhSi, with solid Si3N4 favoured", "125 °C": "no growth of RhSi", "150 °C": "no growth of RhSi, with solid C favoured", "175 to 650 °C": "unlimited growth, off the film's composition, with solid C favoured"}, "rev-vdW-DF2, if a metal atom can join or leave the film with one halogen, as at a kink": {"50 to 150 °C": "no growth of RhSi", "175 to 650 °C": "unlimited growth, off the film's composition, with solid C favoured"}}, "one_simulated_cycle": {"about": "Cycle 100 of rev-vdW-DF2's simulation at 175 °C, on each nm². Only the largest amounts are given.", "doses": [{"dose": "Rh(Me-amd)(CO)2", "gases_given_off_less_taken_up": {"CO(g)": 1.7, "H2(g)": 1.4, "Rh(Me-amd)(CO)2(g)": -1.1, "HCN(g)": 1.0, "CH3NCCH2(g)": 0.29, "HMe-amd(g)": 0.059, "C2H4(g)": 0.052}, "left_after_its_purge": {"Cl*": 1.9, "Rh(CO)2*": 1.9, "Rh(CO)*": 0.75, "CH3NCCH2*": 0.61, "CH3CNCH3*": 0.36, "CH2NC*": 0.069}, "change_in_solids": {"Rh(s)": 0.57}}, {"dose": "SiCl4", "gases_given_off_less_taken_up": {"CO(g)": 0.16, "H2(g)": 0.1}, "left_after_its_purge": {"Rh(CO)2*": 2.1, "Cl*": 1.9, "CH3NCCH2*": 0.82, "Rh(CO)*": 0.21, "CH3CNCH3*": 0.13, "CH3*": 0.11}, "change_in_solids": {"Rh(s)": 0.35}}, {"dose": "H2", "gases_given_off_less_taken_up": {"H2(g)": -0.73, "CH3CHNCH3(g)": 0.62, "CO(g)": 0.27, "CH3NH2(g)": 0.043, "HCN(g)": 0.031}, "left_after_its_purge": {"Rh(CO)2*": 2.0, "Cl*": 1.9, "CH3NCCH2*": 0.26, "Rh(CO)*": 0.16, "CH3*": 0.14, "CH3CNCH3*": 0.059}, "change_in_solids": {"Rh(s)": 0.16}}], "atoms_still_piling_up_in_each_cycle": {"Cl": 0.0063}}, "simulated_window_up_to_400_°C": {"rev-vdW-DF2": "none", "r²SCAN+rVV10": "none", "optB88-vdW": "none", "RPBE": "none", "agreement": "No functional has one.", "rev-vdW-DF2, if every adsorbate crowds every other": "none", "rev-vdW-DF2, if a metal atom can join or leave the film with one halogen, as at a kink": "none", "self-limited growth, without the window's other conditions": {"rev-vdW-DF2": "none", "r²SCAN+rVV10": "none", "optB88-vdW": "125 °C", "RPBE": "125 to 175 °C"}}}